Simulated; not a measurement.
{"formula": "C10H10O6", "space_group": "P-1", "property": "orbital make-up of the electronic states", "method": {"name": "r²SCAN+rVV10, with Löwdin's projections of the states", "program": "our DFT code", "known_error": "In our tests on 61 crystals, our DFT code and VASP agreed within 0.05 eV on a centre and 1 point on a share nine times in ten, but another choice of orbitals often changes a share by 10 to 60% of itself, and typically moves a centre by 0.1 eV, or by 0.3 for an early metal's d and 0.7 for a metal's p."}, "notes": ["Our DFT code projects the states on free atoms' orbitals, made orthogonal by Löwdin's method, and our own script averages over energy, so counts and shares are approximate.", "A shell's centre is the mean energy of the middle 80% of its filled states, over all its element's atoms, and its marks are the means around their 10% and 90% points. Its count includes its share of the bonds, so a formally empty shell has one too.", "Energies are from the valence-band top, and states are counted down to −12 eV. A shell may have gaps between its marks, so its centre is a mean and needn't be a level. Weight in a distant band can pull a mark far out, and the centre too.", "The shares of the highest filled and the lowest empty state are means over any states that are degenerate with them. Those within 0.3 eV can differ, since a flatter band nearby can outweigh that state.", "The rest of the states lies in shells that aren't named, such as most elements' outer s, or in no orbital, as between the atoms.", "The remaining notes are on the crystal's structure and ground state.", "In a crystal of molecules, the gap in r²SCAN+rVV10 was typically 35 to 45% narrower than by G₀W₀ in our tests."], "caution": "Some of these results are doubtful; see the notes after them.", "structure": {"cell": {"a": 6.609, "b": 6.916, "c": 11.121, "alpha": 73.86, "beta": 74.5, "gamma": 69.66}, "sites": [["C", "2i", 0.0273, 0.2045, 0.3492], ["C", "2i", 0.1154, 0.7309, 0.5299], ["C", "2i", 0.2123, 0.2298, 0.7511], ["C", "2i", 0.2291, 0.3654, 0.8183], ["C", "2i", 0.2894, 0.6705, 0.9262], ["C", "2i", 0.3745, 0.1648, 0.6498], ["C", "2i", 0.3822, 0.8138, 0.9606], ["C", "2i", 0.4146, 0.4341, 0.7814], ["C", "2i", 0.4206, 0.6272, 0.3208], ["C", "2i", 0.4417, 0.7604, 0.3867], ["H", "2i", 0.0127, 0.7791, 0.4578], ["H", "2i", 0.0691, 0.1737, 0.7788], ["H", "2i", 0.1012, 0.4138, 0.8974], ["H", "2i", 0.1469, 0.7664, 0.8817], ["H", "2i", 0.1798, 0.5584, 0.5503], ["H", "2i", 0.2373, 0.566, 1.0144], ["H", "2i", 0.2878, 0.2478, 0.235], ["H", "2i", 0.2818, 0.5665, 0.3447], ["H", "2i", 0.3158, 1.01, 0.0655], ["H", "2i", 0.3604, 0.0581, 0.5993], ["O", "2i", 0.0046, 0.9018, 0.7101], ["O", "2i", 0.1941, 0.285, 0.3156], ["O", "2i", 0.2467, 0.9166, 0.0463], ["O", "2i", 0.2884, 0.824, 0.4887], ["O", "2i", 0.4317, 0.1711, 0.0878], ["O", "2i", 0.459, 0.5581, 0.8416]], "relaxed_in": "r²SCAN+rVV10", "starting_structure": "a measured one from the Crystallography Open Database"}, "values": {"filled_shells": {"C 2p": {"electrons_per_atom": 2.5, "centre_eV": -5.45, "lower_mark_eV": -9.4, "upper_mark_eV": -1.1}, "H 1s": {"electrons_per_atom": 0.6, "centre_eV": -6.22, "lower_mark_eV": -10.1, "upper_mark_eV": -3.0}, "O 2p": {"electrons_per_atom": 4.5, "centre_eV": -4.88, "lower_mark_eV": -9.3, "upper_mark_eV": -1.8}}, "shares_within_0.3_eV_of_the_valence_band_top_percent": {"C 2p": 70, "O 2p": 26, "H 1s": 3, "the rest": 1}, "shares_within_0.3_eV_of_the_conduction_band_bottom_percent": {"C 2p": 55, "O 2p": 28, "H 1s": 9, "the rest": 8}, "shares_of_the_highest_filled_state_percent": {"C 2p": 69, "O 2p": 27, "H 1s": 3, "the rest": 1}, "shares_of_the_lowest_empty_state_percent": {"C 2p": 57, "O 2p": 26, "H 1s": 9, "the rest": 9}}, "ground_state": {"method": "r²SCAN+rVV10", "program": "our DFT code", "energy_above_hull_meV_per_atom": 214, "magnetic_order": "none"}, "notes_on_the_results": {"notes": ["What a shell has below the lowest energy that is counted, as in the 2s bands of N, O and F, is left out, so its count can be short. That limit may run through a band here, so the marks and centres of H 1s may depend on it.", "The remaining notes are on the crystal's structure and ground state.", "Its volume ends 6% smaller than in the measured structure from which it began. The calculation leaves out thermal and zero-point expansion."]}, "run_times": {"this_property": ["Our DFT code, r²SCAN+rVV10 single point with density of states (52 atoms, 48 k-points, 486-point k-mesh for the density of states): 3.2 min on 16 vCPUs (Intel Xeon)."]}}